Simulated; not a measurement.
{"step": "CCO* → C2* + O*", "face": "Ir(111)", "about": "Part of a network of reactions for the thermal atomic layer deposition of Ir on itself. The slab was cut from the crystal at rev-vdW-DF2's lattice (a = 3.859 Å), and is 11.1 Å thick, with its lowest 67% of atoms held. In rev-vdW-DF2's tests of this slab with Cl, CO and an adatom, a finer k-mesh than the energies' moved an energy of adsorption by up to 0.02 eV (1.0%), a wider cell (where the site was the same) by 0.05 eV (2.3%), and more held layers by 0.06 eV (2.9%), where the percentages are of those energies' mean size.", "method": "Plane-wave PAW DFT in our DFT code. rev-vdW-DF2 made the structures and vibrations, from starts that learned potentials proposed, and r²SCAN+rVV10, optB88-vdW and RPBE are single points on those structures. optB88-vdW is close kin to rev-vdW-DF2, so their agreement shows little, and RPBE has no dispersion, so it binds large fragments too weakly. A star marks what is adsorbed. Each fragment is alone in its cell on a clean face, where a film that grows is crowded and rough. Energies are electronic, with no zero-point energy unless they say so. The slab is Ir96, with its lowest 64 atoms held, in a cell of 1.03 nm² by 27.5 Å, with a dipole correction. Its k-mesh is 2×2 shifted for structures and 3×3 shifted for energies, which are extrapolated from a Gaussian smearing of 0.2 eV. Each energy had a search for lower electronic states. rev-vdW-DF2's also tested for a magnet, and the other methods have spin only where it found one. Wavenumbers are with the slab held still, so by the reduced mass the stretch of a bond to one of its atoms is too low, by up to about half where that atom is much the lighter. Reactants and products are each at their lowest found, and apart, from runs that aren't among those timed here. Atoms count as bonded within 1.22 times the sum of their covalent radii plus 0.1 Å, and hollows of different stacking aren't told apart.", "search": "The learned potential PET-MAD began 18 scans and 40 guesses with the bonds half made, and refined the lowest, which it also tried at 24 other places. Another learned potential climbed from 32 copies of the lowest tops. DFT tried 3 of the lowest paths, and a lower one may exist. Moves between sites and conformers are taken to be faster than the step. One calculator jumped between all these structures, which is the likely cause of any warning on its trajectory's energy.", "known_errors": ["Against 15 barriers of small molecules on Ru, Rh, Ir and NiAl, derived from measurements (three are those of functionals that match molecular beams, one of them RPBE), the mean absolute error was 0.41 eV (46% of the mean size) in rev-vdW-DF2, 0.50 (55%) in r²SCAN+rVV10, 0.35 (39%) in optB88-vdW and 0.16 (18%) in RPBE. On average rev-vdW-DF2 put the 7 from the gas 0.56 eV (77%) too low, the 5 splittings on the surface 0.29 eV (31%) too low and the 3 recombinations 0.28 eV (22%) too high. In rev-vdW-DF2, 29 differences between them of over 0.2 eV (0.87 on average) were 58% off, and 86% had the right sign. So rev-vdW-DF2 missed our pass mark (0.2 eV and 25%, with differences under 50% off and 85% right in sign). RPBE met it. Trends between faces are barely tested. No measured case had a halogen, a precursor or a large ligand, or was on Mo or a silicide.", "No measured case had B, Si, P, a bare cluster or a C–C scission, and the error in an energy of formation grows with each atom.", "A random 162 steps were searched again on PET-MAD alone, about three times as hard and from another seed. In rev-vdW-DF2 its top was over 0.1 eV lower (about 14% of a typical barrier) in 24, and that much higher in 11. Only 10 of the lower ones were converged saddles that lead to the products, and those were at most 0.5 eV lower.", "As a test of the program alone, VASP made r²SCAN+rVV10 single points on the same structures for 1099 steps of smaller fragments without spin. Its barriers differed from our DFT code's by a mean 0.004 eV (0.6% of their mean size), and by at most 0.03."], "outcome": "The top is a saddle that was converged on DFT's forces, with a negative curvature along its mode. DFT relaxations from its two sides gave the structures before and after it. Those could stop at 0.05 eV/Å, so either may be a shelf and no true minimum.", "top_above_the_reactants_eV": {"rev-vdW-DF2": 3.14, "r²SCAN+rVV10": 3.16, "optB88-vdW": 3.24, "RPBE": 3.51, "range": "0.37 eV, 11% of their mean size (0.10 eV without RPBE)"}, "reaction_energy_eV": {"rev-vdW-DF2": 1.43, "r²SCAN+rVV10": 1.26, "optB88-vdW": 1.54, "RPBE": 1.83, "range": "0.57 eV, 38% of their mean size (0.28 eV without RPBE)", "signs": "agree"}, "rates": {"about": "By transition-state theory, at kT/h over the highest in free energy of the top and the two sides, with no tunnelling, diffusion or count of equivalent paths. Where two fragments meet, a constant is per site, and is to be multiplied by both coverages. The adsorbate's atoms vibrate harmonically on a rigid slab, with imaginary modes and those under 50 cm⁻¹ raised to that, which understates the entropy of what is loosely bound.", "°C": [200, 300, 400], "forward": {"rev-vdW-DF2_zero_point_change_to_the_top_eV": -0.1, "rev-vdW-DF2_prefactor_over_the_top_at_300_°C_per_s": "5.6e+11", "log10_rate_constant_per_s": {"rev-vdW-DF2": [-20.6, -14.9, -10.9], "r²SCAN+rVV10": [-20.8, -15.1, -11.1], "optB88-vdW": [-21.7, -15.8, -11.7], "RPBE": [-24.6, -18.2, -13.8], "range": [4.0, 3.3, 2.9], "range_without_RPBE": [1.1, 0.9, 0.8]}}, "backward": {"rev-vdW-DF2_zero_point_change_to_the_top_eV": -0.03, "rev-vdW-DF2_prefactor_over_the_top_at_300_°C_per_s": "7.8e+12", "log10_rate_constant_per_s": {"rev-vdW-DF2": [-5.0, -1.9, 0.3], "r²SCAN+rVV10": [-7.1, -3.5, -1.1], "optB88-vdW": [-4.9, -1.8, 0.4], "RPBE": [-4.8, -1.7, 0.5], "range": [2.3, 1.8, 1.6], "range_without_RPBE": [2.2, 1.7, 1.5]}}}, "in_rev-vdW-DF2": {"apart": {"CCO*": "C to 3 Ir", "C2*": "C to 3 Ir (×2)", "O*": "O to 3 Ir"}, "along_the_path": {"before": {"eV_against_the_top_on_the_structures_mesh": -3.05, "parting_C2–O3_Å": 1.18, "bonded": "C to 3 Ir; C to 1 Ir"}, "top": {"eV_against_the_top_on_the_structures_mesh": 0.0, "parting_C2–O3_Å": 1.88, "bonded": "C to 3 Ir (×2); O to 2 Ir"}, "after": {"eV_against_the_top_on_the_structures_mesh": -1.19, "parting_C2–O3_Å": 3.0, "bonded": "C to 3 Ir (×2); O to 3 Ir"}}, "at_the_top": {"bonds_to_the_slab_Å": {"C1–Ir(s)": [2.02, 2.14, 2.15], "C2–Ir(s)": [2.02, 2.09, 2.45], "O3–Ir(s)": [2.07, 2.08]}, "own_bonds_Å": {"C1–C2": 1.43}, "bader_charge_e": -1.16, "bader_charges_e": {"C1": -0.37, "C2": -0.12, "O3": -0.67}, "work_function_eV": {"clean": 5.75, "with_it": 5.87}, "d_band_centre_of_the_bonded_atoms_when_clean_eV": -2.13, "largest_move_of_a_slab_atom_Å": 0.22, "wavenumbers_cm-1": "459i 243 277 381 412 496 501 548 1066", "structure_Å": "C1 0.00 0.00 1.34; C2 -0.35 1.38 1.42; O3 -2.20 1.65 1.65; Ir(s) -0.05 -1.79 0.18; Ir(s) -1.63 0.49 0.02; Ir(s) 1.46 0.48 0.03; Ir(s) 0.02 2.87 0.10; Ir(s) -2.82 2.89 0.12"}}, "run_times": ["a search for a fragment's poses with the learned potential PET-MAD (99 atoms): 222 s on 16 vCPUs (AMD EPYC).", "a search for a step's saddles with the learned potential PET-MAD (99 atoms): 1,593 s on 16 vCPUs (AMD EPYC).", "rev-vdW-DF2 search for a saddle and its ends in our DFT code, with the learned potential PET-MAD choosing the steps (99 atoms): 1,820 s on 16 vCPUs (AMD EPYC).", "rev-vdW-DF2 relaxation of a slab in our DFT code (96 atoms): 58 s on 16 vCPUs (AMD EPYC).", "rev-vdW-DF2 single point on a slab in our DFT code, with a search for lower electronic states, 3 runs (96 to 99 atoms): 30 to 457 s each on 16 vCPUs (AMD EPYC).", "r²SCAN+rVV10 single point on a slab in our DFT code, with a search for lower electronic states, 2 runs (96 to 99 atoms): 206 to 307 s each on 16 vCPUs (AMD EPYC).", "optB88-vdW single point on a slab in our DFT code, with a search for lower electronic states, 2 runs (96 to 99 atoms): 52 to 65 s each on 16 vCPUs (AMD EPYC).", "RPBE single point on a slab in our DFT code, with a search for lower electronic states, 2 runs (96 to 99 atoms): 39 to 49 s each on 16 vCPUs (AMD EPYC).", "searches for saddles and their ends with a learned potential, and not DFT (99 atoms): 16 s on one shared H100.", "rev-vdW-DF2 force constants of an adsorbate by finite differences in our DFT code (99 atoms): 370 s on 16 vCPUs (AMD EPYC)."]}